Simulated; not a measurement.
{"formula": "YCu3Zn2", "space_group": "Cmmm", "property": "optical response and colour of a metal", "method": {"name": "r²SCAN", "program": "dft", "known_error": "In our tests on 21 metals, its reflectance near 633 nm missed the measured one by 4 percentage points in the median, but by 19 to 28 in copper, TiN and AuAl₂, and in an earlier test by 38 in VN."}, "notes": ["The spectrum is that of independent particles, without local fields or spin–orbit coupling. The free electrons' damping isn't calculated, but taken as 0.1 eV. The transitions between bands are smeared by 0.1 eV, and their lifetimes, which would smooth peaks and dips, are left out.", "A reflectance is a flat surface's at normal incidence, and the colour is that of its mirror reflection in daylight. They and ε are means over polarisations. The film is free-standing and has that mean ε, and the sunlight is AM1.5G. The sphere is far smaller than the wavelength, and a value for a range is a mean over photon energy.", "r²SCAN puts the filled d bands of Cu too high, so any transitions from them begin too low, in a true metal by some tenths of an eV.", "The lowest plasmon is taken as the first energy at which ε₁ rises through zero with an ε₂ under 2, or under 5 if that zero is sharp. The strongest peak of energy loss can lie far higher. Over 8 eV ε₁ often grazes zero, so the plasmon can be many eV wide, and another zero could have counted. Its energy hasn't been tested against measurement."], "values": {"unscreened_plasma_energy_of_free_electrons_eV": 6.02, "least_unscreened_plasma_energy_over_polarisations_eV": 5.56, "polarisation_of_plasmon_and_onset": "along c", "lowest_plasmon_eV": 12.86, "interband_onset_eV": null, "reflectance_percent": {"450 nm": 44, "550 nm": 70, "633 nm": 79, "650 nm": 79}, "permittivity_at_633_nm": {"ε1": -14, "ε2": 7.8}, "interband_ε2": {"0.5 eV": 99, "0.75 eV": 49, "1 eV": 26, "1.25 eV": 22, "1.5 eV": 16, "2 eV": 6.8, "3 eV": 6.8, "5 eV": 7.5}, "plasmonic_quality_−ε1/ε2_at_633_nm": 1.8, "colour_CIELAB": {"L*": 86, "a*": 2, "b*": 24, "C*": 24}, "sunlight_absorbed_by_an_opaque_piece_percent": 27, "daylight_through_a_10_nm_film_percent": 49, "width_of_hyperbolic_range_eV": 0.0, "absorption_of_a_small_sphere_in_water_um2_per_um3": {"400 to 700 nm": 32, "700 to 1350 nm": 3.0}, "mean_interband_ε2_from_800_to_2500_nm": 37}, "structure": {"cell": {"a": 5.092, "b": 8.726, "c": 4.125}, "sites": [["Y", "2a", 0, 0, 0], ["Cu", "2c", 0.5, 0, 0.5], ["Cu", "4i", 0, 0.3369, 0], ["Zn", "4f", 0.25, 0.25, 0.5]], "relaxed_in": "r²SCAN", "starting_structure": "a guess, made by putting other elements into another crystal's structure, and relaxing or resizing it with learned potentials"}, "ground_state": {"method": "r²SCAN", "program": "dft", "energy_above_hull_meV_per_atom": 0, "magnetic_order": "none"}, "notes_on_the_results": {"notes": ["The free electrons' plasma energy is 6.02 eV (5.7 along a, 5.6 along b and 6.7 along c). The plasmon is given for light polarised along c, where the crystal conducts best. That polarisation's ε₁ first rises through zero at 3.18 eV, but with an ε₂ of 5.2 that is too damped to count as a plasmon. The lowest zero that is sharp, or has little loss, is the plasmon at 12.86 eV.", "Up to 8 eV, the mean ε₂ of the transitions between bands has a local peak of 9.9 at 4.0 eV. For light polarised along c, the ε₂ of the transitions between bands is already over 1 at 0.3 eV, the lowest energy that is looked at, so no onset is given. A clear window, in which it stays under 1 just above the plasmon, is looked for only where the plasmon lies under 5 eV.", "At 633 nm, depending on the polarisation, it reflects 78% along a, 75% along b and 83% along c, a contrast of 8 points.", "Between 0.5 and 5 eV, a small sphere of it in water absorbs with its most prominent peak at 2.45 eV, where its cross-section for each volume is 48 μm² per μm³ and ε is −4.7 + 3.9i for the polarisation that absorbs most. By 5 eV that cross-section has risen further, to 71. The sphere's plasmon needs ε₁ near −3.5 and a small ε₂.", "From 3.96 eV to 4.66 eV, ε₁ is negative for one polarisation and positive for another, and that is the widest of several such stretches. But to count as hyperbolic it has to be larger in size than ε₂ in both, and no such range is 0.05 eV wide. Within that stretch it comes nearest at 4.24 eV, where ε is −2.0 + 11i along a, −1.1 + 9.7i along b and 0.97 + 8.2i along c."]}, "run_times": {"this_property": ["r²SCAN single point with independent-particle optics (6 atoms, 672 k-points, 34 empty bands, k·p interpolation between the k-points): 17 min on 4 vCPUs (AMD EPYC)."]}}